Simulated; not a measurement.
{"formula": "HoPt3", "space_group": "Pm-3m", "property": "relaxed structure and ground state", "method": {"name": "r²SCANh", "program": "our DFT code", "in_general": "The crystal is relaxed with density functional theory in our DFT code, a plane-wave PAW code, using r²SCANh, a hybrid of r²SCAN with a tenth of exact exchange, with spin. DFT starts from a learned potential's guess (PET-MAD or PET-OMat) where that lies near the starting structure, and from the starting structure too where the guess goes far. A few collinear magnetic orders are tried wherever a moment survives, and the relaxation keeps the starting symmetry unless such an order lowers it. All this is at 0 K, for perfectly ordered crystals, without zero-point energy, spin–orbit coupling, a Hubbard U or long-range dispersion forces. Here r²SCAN relaxes each crystal first and searches its magnetic orders. r²SCANh then relaxes it again on a coarser k-mesh, and its energy is corrected to the usual mesh by the change that r²SCAN shows between the two. That leaves an error of about 2 meV per atom in an insulator, and up to 20 in a metal. Where both functionals give a crystal no moments and a gap of over 0.15 eV, and r²SCAN shows that the coarser mesh displaces its structure, that is corrected in the same way.", "caveats": ["Holding 4f in the core can leave false steps in formation energy against La and Lu, which keep it in the valence. We haven't measured them in r²SCANh. A frozen 4f shell overstates the lanthanides' contraction. In our r²SCAN tests against measured cells, insulators' volumes were typically 2% too large with Pr or Nd and 1 to 2% too small with Dy to Tm, against 0.5% too large with Y, La or Lu.", "Our PAW files hold the 4f electrons of Ho in the core, as those of a trivalent ion, so its 4f moments and levels are left out unless a method treats that shell by name."]}, "notes": ["Ho is calculated as trivalent, with its 4f electrons held in the core, so their moment and levels are left out. Its PAW file is pslibrary's, regenerated by Quantum ESPRESSO 7.5's atomic code with an added f projector that was set by agreement with VASP.", "Holding 4f in the core can leave false steps in formation energy against La and Lu, which keep it in the valence. We haven't measured them in r²SCANh. A frozen 4f shell overstates the lanthanides' contraction. In our r²SCAN tests against measured cells, insulators' volumes were typically 2% too large with Pr or Nd and 1 to 2% too small with Dy to Tm, against 0.5% too large with Y, La or Lu.", "r²SCANh began from r²SCAN's result, and ran on a coarser k-mesh. Its energy is corrected to the usual mesh by the change that r²SCAN shows between the two, which in a metal leaves it uncertain by 5 to 20 meV per atom."], "structure": {"cell": {"a": 4.066}, "sites": [["Ho", "1a", 0, 0, 0], ["Pt", "3c", 0, 0.5, 0.5]], "relaxed_in": "r²SCANh", "starting_structure": "a measured one from the Crystallography Open Database", "before_relaxation": {"space_group": "Pm-3m", "cell": {"a": 4.058}, "sites": [["Ho", "1a", 0, 0, 0], ["Pt", "3c", 0, 0.5, 0.5]]}}, "values": {"volume_Å3_per_atom": 16.8, "density_g_per_cm3": 18.54, "formation_energy_eV_per_atom": -1.181, "band_gap_eV": 0.0, "magnetic_order_without_4f_moments": "none"}, "measured": ["Measured at an unlisted temperature: a = 4.058 Å (Moriarty et al., Acta Crystallographica 19, 285, 1965; COD 2310228). The relaxed volume is 0.6% larger."], "notes_on_the_results": {"notes": ["Relaxed HoPt₃: space group Pm-3m, 4 atoms in the primitive cell, 16.80 Å³ per atom, 18.54 g/cm³", "Neighbours: Ho has 12 Pt at 2.87 Å [cuboctahedron]. Pt has 4 Ho at 2.87 Å and 8 Pt at 2.87 Å [cuboctahedron].", "Formation energy: −1.181 eV per atom, from hcp Ho (space group P6_3/mmc, with weak ferromagnetic 5d moments in r²SCANh) and fcc Pt (space group Fm-3m, ferromagnetic in the lowest state that our search found in r²SCANh, unlike the real metal).", "Magnetism: no moments. Ho's 4f moment is left out, since its 4f electrons are held in the core. No lower state with moments came from a search in r²SCAN, or from a start with high spins in r²SCANh.", "r²SCAN had relaxed the crystal to 16.93 Å³ per atom.", "Band gap (r²SCANh): none, so it is a metal."]}, "run_times": {"this_calculation": ["Our DFT code, r²SCAN single point, 6 runs (4 atoms): from 5 s (500 k-points) to 10 s (3,456 k-points) on 4 vCPUs (Intel Xeon), summing to 41 s.", "Our DFT code, r²SCAN relaxation, 2 runs (4 atoms): 11 s (9×9×9 k-mesh, 5 steps) and 17 s (3,456 k-points, 2 steps) on 4 vCPUs (Intel Xeon).", "Our DFT code, r²SCANh single point, 3 runs (4 atoms, 500 k-points): from 56 s to 1.9 min (spin-polarised) on 16 vCPUs (Intel Xeon), summing to 4.6 min.", "Our DFT code, r²SCANh relaxation (4 atoms, 500 k-points, 4 steps): 65 s on 16 vCPUs (AMD EPYC).", "Together these used 95 vCPU-minutes."]}}